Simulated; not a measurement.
{"formula": "C22H15Cl2O6P", "space_group": "P1", "property": "band gap under pressure", "method": {"name": "r²SCAN+rVV10, from cells of slightly less and more volume with the shape and atoms relaxed, at 0 K", "program": "dft", "known_error": "In our tests of r²SCAN on nine mostly stiff crystals without moments, the gap's dE/d ln V was on average 1.0 eV from the measured one and its dE/dP 7 meV per GPa, though a soft crystal's error per GPa can be many times that."}, "notes": ["Its molecules, chains or layers are only weakly bound to one another, so the modulus, and any slope per GPa, is rough.", "The remaining notes are on the crystal's structure and ground state.", "In a crystal of molecules, the gap in r²SCAN+rVV10 was typically 35 to 45% narrower than by G₀W₀ in our tests."], "caution": "Some of these results are doubtful; see the notes after them.", "values": {"gap_slope_with_pressure_meV_per_GPa": -74.7, "gap_slope_with_log_volume_eV": 0.88, "least_direct_gap_slope_with_log_volume_eV": 0.94, "hydrostatic_bulk_modulus_GPa": 11.8}, "structure": {"cell": {"a": 7.817, "b": 8.312, "c": 9.404, "alpha": 97.98, "beta": 110.21, "gamma": 111.32}, "sites": [["C", "1a", 0, 0, 0], ["C", "1a", 0.0001, 0.6453, 0.2061], ["C", "1a", 0.0702, 0.2239, 0.7336], ["C", "1a", 0.1172, 0.358, 0.8674], ["C", "1a", 0.1284, 0.1356, 0.4945], ["C", "1a", 0.168, 0.2722, 0.6354], ["C", "1a", 0.2582, 0.5357, 0.9032], ["C", "1a", 0.3094, 0.451, 0.6723], ["C", "1a", 0.3547, 0.5819, 0.8055], ["C", "1a", 0.45, 0.0469, 0.8492], ["C", "1a", 0.533, 0.0388, 0.0035], ["C", "1a", 0.5428, 0.0376, 0.748], ["C", "1a", 0.5673, 0.5421, 0.3384], ["C", "1a", 0.5999, 0.8625, 0.398], ["C", "1a", 0.6339, 0.4199, 0.3954], ["C", "1a", 0.6499, 0.7158, 0.4399], ["C", "1a", 0.7143, 0.0238, 0.061], ["C", "1a", 0.7221, 0.02, 0.8046], ["C", "1a", 0.7801, 0.4721, 0.5509], ["C", "1a", 0.7971, 0.7686, 0.5952], ["C", "1a", 0.8077, 0.015, 0.9604], ["C", "1a", 0.8636, 0.6467, 0.6525], ["H", "1a", 0.0421, 0.3266, 0.9445], ["H", "1a", 0.1292, 0.7441, 0.1972], ["H", "1a", 0.1559, 0.1112, 0.2978], ["H", "1a", 0.2937, 0.6374, 1.0084], ["H", "1a", 0.3092, 0.0586, 0.8069], ["H", "1a", 0.3841, 0.4849, 0.5954], ["H", "1a", 0.4659, 0.7192, 0.8334], ["H", "1a", 0.4535, 0.5045, 0.2182], ["H", "1a", 0.4537, 0.0405, 0.0778], ["H", "1a", 0.4758, 0.0424, 0.6278], ["H", "1a", 0.5715, 0.2828, 0.3196], ["H", "1a", 0.7797, 0.0159, 0.1803], ["H", "1a", 0.8304, 0.3752, 0.5933], ["H", "1a", 0.9779, 0.6855, 0.7723], ["H", "1a", 0.9546, 0.7061, 0.2873], ["P", "1a", 0.8689, 0, 0.6974], ["O", "1a", 0.0427, 0.9728, 0.4733], ["O", "1a", 0.0434, 0.9859, 0.8773], ["O", "1a", 0.1137, 0.0021, 0.1293], ["O", "1a", 0.1955, 0.207, 0.3966], ["O", "1a", 0.4804, 0.8556, 0.2715], ["O", "1a", 0.7084, 0.0152, 0.5221], ["Cl", "1a", 0.0702, 0.4815, 0.2775], ["Cl", "1a", 0.7915, 0.5471, 0.0136]], "relaxed_in": "r²SCAN+rVV10", "starting_structure": "a measured one from the Crystallography Open Database"}, "ground_state": {"method": "r²SCAN+rVV10", "program": "dft", "energy_above_hull_meV_per_atom": 253, "band_gap_eV": 3.73, "magnetic_order": "none"}, "notes_on_the_results": {"notes": ["With 2% less and more volume (steps of 0.02 in ln V), and the shape and atoms relaxed, the pressure changes by +0.26 and −0.21 GPa, which is a bulk modulus of 11.8 GPa. Each 1% of volume changes a by 0.27%, b by 0.50% and c by 0.28%, and the angles too.", "The r²SCAN+rVV10 gap changes by −18 meV when squeezed and by +17 meV when stretched, so dE/d ln V is 0.88 eV and dE/dP is −74.7 meV per GPa.", "The least direct gap changes by −19 meV when squeezed and by +19 meV when stretched, so its dE/d ln V is 0.94 eV and its dE/dP is −79.7 meV per GPa.", "A slope of under 1 eV in the volume is within the method's error, so even its sign is unsure.", "The remaining notes are on the crystal's structure and ground state.", "Its volume ends 5% smaller than in the measured structure from which it began. The calculation leaves out thermal and zero-point expansion."]}, "run_times": {"this_property": ["r²SCAN+rVV10 relaxation in a fixed cell, 11 runs (46 atoms, 80 k-points): from 41 s (1 step) to 3.5 min (11 steps) on 16 vCPUs, summing to 26 min.", "r²SCAN+rVV10 single point with band energies, 3 runs (46 atoms, 3×3×3 k-mesh, bands at 54 k-points): 29 to 34 s each on 16 vCPUs (Intel Xeon), summing to 95 s.", "Together these used 7.4 vCPU-hours."]}}